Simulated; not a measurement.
{"film": "amorphous Ga₂O₃", "defect": "one added H", "method": "Plane-wave PAW DFT in VASP 6.6.1, with the potentials In_d, Ga_d_GW, Zn, O and H, at 450 eV, in a periodic amorphous cell of about 72 metal atoms, made self-consistent at the one k-point (¼, ¼, ¼). Each run begins with a rough one in PBEsol, which in a charged cell gives a BRMIX warning, as it starts from neutral atoms. Every run is a single point at a structure that r²SCAN relaxed in our DFT code, in a cell that a learned potential had quenched. A defect's structure is a minimum from a search about one site. It needn't be the lowest there, nor its charge the stable one. The cell has one defect for about 100 O, and a uniform background cancels any charge. Its O are matched to the perfect film's by the least movement, which also names any vacant site, and a distance from the defect is from the nearest of that site and its H. r²SCAN and LAK are meta-GGAs, and HSE06 is a screened hybrid. A shift is a core electron's binding energy, as XPS sees it, less its element's mean in the perfect cell. An initial-state shift has no hole, and is that of the depth of r²SCAN's 1s level, for the metals too. A shift with the hole comes from the cost in total energy of taking an electron from one atom's O 1s, In 3d, Ga 2p or Zn 2p shell and out of the cell, while the valence electrons relax, without spin, and the atoms and the other core electrons are held. That cost less the 1s level's depth is set against its mean over eight O, or two atoms of that metal, drawn at random from the perfect cell, and the difference is added to the initial-state shift. A defect's cell is aligned with the perfect one on the levels of the half of the atoms that lie furthest from the defect. The atoms described are any hydroxyl's O, the nearest metal to any H on metal and, where electrons are trapped, the nearby metal or pair of metals whose spheres gain most s electrons in r²SCAN. Beside an H, those must also match the metals that hold the electrons in our DFT code. If that leaves no O or no metal, the most changed one is added, which is that within 4 Å whose 1s level the defect moves most, up or down. In, Ga and Zn count as bonded to O within 2.65, 2.35 and 2.5 Å, and to H within 2.45, 2.2 and 2.25, and H to O within 1.3.", "film's_making": "The film is modelled by 8 cubic, periodic and stoichiometric cells of 180 atoms, with no surface and no hydrogen of their own. A learned potential cooled each from a melt, at 10 K/ps from 1,900 to 700 K, at no pressure. r²SCAN relaxed the cells to zero pressure, though a cube keeps a shear stress of about 1 GPa, and aged them: it put a vacancy (neutral, and +2) or a proton at each O, or a hydride beside each metal atom, relaxed, undid that and relaxed again, and kept any form that was over 0.04 eV lower with no O–O or metal–metal bond. A wider search can still find lower ones. A sputtered or ALD film isn't made so, and its structure may differ.", "known_errors": "An initial-state shift can have the wrong sign beside a defect: in our first 450 or so defects, r²SCAN's hole added 0.4 to 1.0 eV at a hydroxyl, and took 0.3 to 1.0 eV from a metal with trapped electrons, 0.2 ± 0.1 from a hydride's metal and 0.1 ± 0.2 from an O beside a vacancy. Beside a charged defect that was alone, with no free carriers, the shifts would be roughly 0.2 eV higher for each positive charge and lower for each negative one, which can be 100% of them, and that isn't added. The few drawn atoms leave the zero of the shifts with a hole unsure by about 0.04 eV, or 8% of a shift of 0.5 eV. In five defects' cells, a cutoff of 600 eV or four k-points moved r²SCAN's shifts by at most 0.01 eV, or 2% of their mean size. Between gases, such shifts were within about 5% of those of PySCF with all electrons, though each metal had only two or three gases. No larger cell was tried, and no second code has repeated a film.", "lab_check": "Against hydroxyls' measured O 1s shifts in eight crystalline hydroxides and oxyhydroxides, r²SCAN's were 14% (0.16 eV) off on average, mostly too small, which passes our bar of 25%. LAK's and HSE06's were 12% off. In amorphous InGaZnO₄, ZnGa₂O₄ and ZnAl₂O₄, seven separations of O 1s from a metal's line, less the same in that metal's own oxide, were 92% (0.23 eV) off in r²SCAN, which misses that bar, though the sources themselves scatter by 0.1 to 0.3 eV. The shifts of metal–metal bonds in GaSe and InSe had the right sign and were 33% too small, but are too few for a test. No shift at a vacancy or a hydride was checked.", "series": "XPS shifts: added H atoms in amorphous Ga₂O₃", "cell": {"name": "cell 3, site 148", "atoms_with_no_defect": "Ga72 O108", "side_Å": 12.74, "film's_density_g/cm³": 5.26}, "charge": "−1", "hydrogen_is": "a hydroxyl", "atoms_within_4_Å_of_the_defect_or_described_below,_by_their_numbers_in_this_cell,_xyz_in_Å": "H 180: 0.00 0.00 0.00; O 148: -0.63 0.73 0.10; Ga 33: -0.59 1.81 -1.40; O 124: 1.03 1.07 -1.87; Ga 45: -0.53 1.34 1.93; O 125: 0.80 -0.06 2.27; O 77: 0.56 -2.08 -1.23; O 142: -2.15 -1.13 -1.16; Ga 4: 1.29 -0.80 -2.37; Ga 56: -2.74 -0.89 0.65; O 114: -2.13 0.24 2.06; O 139: -1.67 -2.46 0.90; O 82: 0.73 2.75 1.47; Ga 8: -1.38 -2.87 -1.00; O 72: 3.06 1.24 0.79; O 94: -2.03 1.40 -2.49; O 160: 3.07 -1.31 1.24; Ga 10: 2.54 0.58 2.50; O 133: 3.08 -0.64 -1.79; Ga 25: 3.66 -0.31 -0.08; O 149: -2.45 2.69 0.86; Ga 63: 0.73 -1.54 3.42; Ga 13: -2.79 -0.29 -2.62; Ga 70: 2.47 2.98 0.36; O 95: -0.72 3.65 -1.25; Ga 40: 0.78 -0.26 -4.64", "about_this_form": ["Its H is bonded as at charge +1, and metals nearby trap the two further electrons. Except in Ga-rich films with no In, such forms nearly always lie over their site's form at +1 in HSE06, even with the Fermi level at the conduction edge.", "The film doesn't go back once this defect is undone, so its changes include a lasting rearrangement."], "atoms": [{"line": "O 1s of atom 148", "is": "a hydroxyl's O", "neighbours_(and_how_many_O_each_metal_has)": "Ga at 1.85 Å (4 O), Ga at 1.94 Å (5 O); H at 0.969 Å", "from_the_defect_Å": 0.97, "in_the_perfect_film": "Ga at 1.81 Å (4 O), Ga at 1.88 Å (4 O), Ga at 1.99 Å (5 O)", "moved_from_there_Å": 0.53, "initial-state_shift_in_r²SCAN_eV": 0.67, "of_which_the_change_from_the_perfect_film_eV": 0.3, "shift_with_the_hole_eV": {"r²SCAN": 1.39, "LAK": 1.47, "HSE06": 1.41}}, {"line": "Ga 2p of atom 4", "is": "a metal with a share of the trapped electrons", "neighbours": "O at 1.87, 1.89 and 1.96 Å; nearest metal Ga at 2.38 Å", "from_the_defect_Å": 2.82, "in_the_perfect_film": "O at 1.80, 1.87, 1.87 and 1.88 Å; nearest metal Ga at 2.90 Å", "moved_from_there_Å": 1.27, "s_electrons_gained_in_r²SCAN": 0.13, "initial-state_shift_in_r²SCAN_eV": 0.05, "of_which_the_change_from_the_perfect_film_eV": -0.06, "shift_with_the_hole_eV": {"r²SCAN": -0.3, "LAK": -0.34, "HSE06": -0.33}}, {"line": "Ga 2p of atom 40", "is": "a metal with a share of the trapped electrons", "neighbours": "O at 1.87, 1.87 and 1.88 Å; nearest metal Ga at 2.38 Å", "from_the_defect_Å": 4.71, "in_the_perfect_film": "O at 1.82, 1.84, 1.84 and 1.85 Å; nearest metal Ga at 2.94 Å", "moved_from_there_Å": 0.21, "s_electrons_gained_in_r²SCAN": 0.1, "initial-state_shift_in_r²SCAN_eV": -0.27, "of_which_the_change_from_the_perfect_film_eV": 0.06, "shift_with_the_hole_eV": {"r²SCAN": -0.64, "LAK": -0.68, "HSE06": -0.69}}], "other_atoms_within_4_Å": {"columns": "the atom (and its neighbours), its distance from the defect in Å, its initial-state shift in r²SCAN, and the change in that from the perfect film, in eV", "rows": ["Ga 33 (4 O) 2.36 0.41 0.05", "O 124 (Ga3) 2.38 0.16 0.07", "Ga 45 (5 O) 2.41 0.05 -0.21", "O 125 (Ga3) 2.41 0.05 -0.30", "O 77 (Ga3) 2.48 0.02 -0.09", "O 142 (Ga3) 2.69 -0.14 -0.18", "Ga 56 (5 O) 2.95 0.01 -0.06", "O 114 (Ga3) 2.97 -0.40 -0.42", "O 139 (Ga3) 3.11 -0.24 0.03", "O 82 (Ga3) 3.20 -0.28 -0.21", "Ga 8 (5 O) 3.34 -0.13 0.06", "O 72 (Ga3, was Ga4) 3.40 0.39 -0.28", "O 94 (Ga3) 3.50 0.47 0.12", "O 160 (Ga3, was Ga2) 3.56 -0.32 0.20", "Ga 10 (5 O, was 4 O) 3.61 0.12 -0.12", "O 133 (Ga3) 3.62 0.21 0.18", "Ga 25 (4 O) 3.67 0.11 0.17", "O 149 (Ga2, was Ga3) 3.74 -0.45 -0.88", "Ga 63 (4 O) 3.82 0.13 -0.03", "Ga 13 (4 O) 3.84 0.09 0.02", "Ga 70 (5 O) 3.89 0.39 -0.09", "O 95 (Ga3) 3.93 0.49 0.42"]}, "initial-state_shifts_in_r²SCAN_of_the_cell's_107_O_other_than_a_hydroxyl's": {"mean_change_from_the_perfect_film_of_the_13_within_4_Å_eV": -0.1, "greatest_eV": {"here": 0.88, "at_the_same_sites_in_the_perfect_film": 0.91}, "number_over_+0.8_eV": {"here": 1, "at_the_same_sites_in_the_perfect_film": 1}}, "rough_addition_to_the_shifts_beside_the_defect_if_it_were_alone,_with_no_background_or_free_carriers,_as_a_point_charge_in_the_film's_calculated_static_permittivity_eV": -0.24, "mean_seconds_for_one_hole_on_16_vCPUs,_with_the_last_two_starting_from_r²SCAN's_orbitals": {"the start in PBEsol": 321, "r²SCAN": 366, "LAK": 391, "HSE06": 2928}, "run_times": ["r²SCAN ground state, with core levels and field gradients, in VASP, 2 runs (180 to 181 atoms): 475 to 779 s each on 16 vCPUs (AMD EPYC, Intel Xeon).", "single points with a core hole in r²SCAN, then LAK, then HSE06, in VASP, 3 runs (181 atoms): 2,852 to 4,886 s each on 16 vCPUs (AMD EPYC).", "LAK ground state, with core levels and field gradients, in VASP (181 atoms): 788 s on 16 vCPUs (Intel Xeon).", "HSE06 ground state, with core levels and field gradients, in VASP (181 atoms): 4,297 s on 16 vCPUs (AMD EPYC)."]}